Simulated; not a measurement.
{"step": "Si• + H₂ → Si–H + H", "site": "a dangling bond on Si, backed by three O", "place": "1.2 Å into the amorphous SiO₂ from interface 1, Si(111) under SiO₂", "stack": "SiO₂ on Si(111) (model 2)", "model": "The clean cell has 271 atoms and is 11.5 × 13.3 Å in the plane. It repeats 19 Å of Si and 11 Å of amorphous SiO₂, with no vacuum. In the plane the Si has r²SCAN's lattice constant (a = 5.444 Å). The film is one small, fully bonded network of about 2.3 g/cm³, which stands in for the glass. The channel's atoms with one, two and three bonds to O number 7, 0 and 4 at interface 1, and 10, 0 and 1 at interface 2. The cell is one of 48 networks that were annealed by switching bonds under a model of springs, with four H atoms on chosen sorts of site. The learned potential PET-MAD relaxed the lowest, and r²SCAN chose among eight for a low energy, a clean gap, a small field in the channel and a usual density. The cell was aged until 47 anneals and pushes with PET-MAD proposed nothing that r²SCAN put 0.01 eV lower. r²SCAN then relaxed its atoms and its period. A real interface has many local structures, and this is only one.", "method": "Plane-wave PAW DFT in our DFT code, with waves that fade out about a cutoff of 510 eV and end at 561, the one k-point (¼, ¼, ¼) and 0.01 eV of Gaussian smearing. A model of springs sketched routes for this step, with its possible partners and the sides from which they meet. PET-MAD and another learned potential followed those, and proposed 4 routes. The meta-GGA r²SCAN took a single point at each one's top, and relaxed the ends of each, with all atoms free in a fixed lattice. It ran a climbing-image nudged elastic band of five inner images on 3 of them, and the one with about the lowest top is given, with a preference for the named bonds and for low ends. The screened hybrid HSE06 then relaxed that route's ends and band again. The values in the double range-separated hybrid HISS and the long-range corrected hybrid LC-ωPBE are single points on HSE06's structures. The values in r²SCAN+rVV10 and the GGA RPBE are single points on r²SCAN's structures. The periodic images of each stage's fitted dipole are removed by this study's own model of layered dielectrics. Every functional's start, top and end were solved with a search for lower electronic states. This is one step at one site of one model, and another mechanism can be lower. The energies have no vibrations, tunnelling or temperature.", "known_errors": "Against 10 measured activation energies of H₂'s reaction with dangling bonds and of the H's loss, with zero-point terms, HSE06 was 0.35 eV off on average (16% of their size). That missed our marks, but beat predicting no change between like cases. The others' mean misses were: HISS 0.36 eV (17%), r²SCAN 0.39 eV (18%). At the Si and Ge of a channel, its barriers counted from H₂ in the gas were on average 0.33 eV too low (21%), and its energies to free an H atom 0.48 eV too high (18%). Some of the measured barriers count from H₂ dissolved in the oxide, which could move that first error by 0.1 eV (6%) either way. Those are all in Si, SiGe, SiC or SiO₂, and no other material's, passivant's or step's energy was checked. In 162 cases drawn at random, a wider search from another seed found a top over 0.1 eV lower in r²SCAN for 11, by up to 1.05 eV (65% of its barrier). In 124 cases, VASP's r²SCAN barrier on the same structures differed by 0.01 eV on average (0.9%). A site alone was relaxed once from the clean stack's structure, with no search for lower forms. ", "conventions": "The reaction energy is the end's less the start's. Each is this route's own local minimum, with the reactants or the products side by side, and their lowest form can lie well under it. Atoms keep their numbers in the clean stack, but for added ones and the site's own H, which follow those, and z runs across the layers. Each near atom is given in one periodic image, so a bond may cross the cell's edge. An IAO charge is an atom's charge in our DFT code's intrinsic atomic orbitals.", "bonds_in_HSE06": {"broken": ["H272–H273"], "formed": ["Si147–H272"]}, "barrier_eV": {"HSE06": 0.44, "HISS": 0.44, "LC-ωPBE": 0.48, "r²SCAN": 0.42, "r²SCAN+rVV10": 0.42, "RPBE": 0.54}, "reverse_barrier_eV": {"HSE06": 0.15, "HISS": 0.24, "LC-ωPBE": 0.26, "r²SCAN": 0.08, "r²SCAN+rVV10": 0.09, "RPBE": 0.05}, "reaction_energy_eV": {"HSE06": 0.29, "HISS": 0.21, "LC-ωPBE": 0.22, "r²SCAN": 0.34, "r²SCAN+rVV10": 0.32, "RPBE": 0.49}, "eV over the neutral dangling bond alone and H₂ in the gas": {"start": {"HSE06": 0.05, "HISS": 0.04, "LC-ωPBE": 0.07, "r²SCAN": 0.01, "r²SCAN+rVV10": -0.08, "RPBE": 0.18}, "top": {"HSE06": 0.49, "HISS": 0.48, "LC-ωPBE": 0.55, "r²SCAN": 0.43, "r²SCAN+rVV10": 0.34, "RPBE": 0.72}, "end": {"HSE06": 0.34, "HISS": 0.25, "LC-ωPBE": 0.28, "r²SCAN": 0.35, "r²SCAN+rVV10": 0.24, "RPBE": 0.67}}, "eV over the neutral passivated site alone and a free H atom": {"start": {"HSE06": -0.26, "HISS": -0.19, "LC-ωPBE": -0.19, "r²SCAN": -0.42, "r²SCAN+rVV10": -0.49, "RPBE": -0.37}, "top": {"HSE06": 0.18, "HISS": 0.26, "LC-ωPBE": 0.29, "r²SCAN": 0.0, "r²SCAN+rVV10": -0.07, "RPBE": 0.17}, "end": {"HSE06": 0.03, "HISS": 0.02, "LC-ωPBE": 0.03, "r²SCAN": -0.08, "r²SCAN+rVV10": -0.16, "RPBE": 0.12}}, "reaction_energy_between_the_separated_parts_eV": {"HSE06": 0.31, "HISS": 0.23, "LC-ωPBE": 0.26, "r²SCAN": 0.43, "r²SCAN+rVV10": 0.41, "RPBE": 0.55}, "agreement_of_the_functionals": {"spread_of_the_barrier": "0.12 eV, or 27% of HSE06's barrier", "all_give_the_reaction_energy_one_sign": true}, "paths": {"HSE06": {"distance_along_it_angstrom": [0.0, 0.83, 1.85, 2.94, 3.92, 5.15, 6.29], "uncorrected_energy_eV": [0.0, 0.02, 0.02, 0.44, 0.33, 0.32, 0.29], "lengths_angstrom": {"Si147–H272": [3.53, 3.34, 2.53, 1.57, 1.46, 1.46, 1.46], "H272–H273": [0.75, 0.74, 0.75, 1.15, 2.17, 2.27, 2.81]}}, "r²SCAN": {"distance_along_it_angstrom": [0.0, 0.8, 1.61, 2.97, 3.94, 4.89, 6.21], "uncorrected_energy_eV": [0.0, 0.03, 0.0, 0.42, 0.37, 0.37, 0.34], "lengths_angstrom": {"Si147–H272": [3.52, 3.31, 2.72, 1.57, 1.46, 1.46, 1.46], "H272–H273": [0.75, 0.74, 0.75, 1.15, 2.06, 2.19, 2.81]}}}, "hydrogen's_vibrations_in_r²SCAN": {"moving_atoms_with_all_others_held": ["H272", "H273"], "harmonic_modes_per_cm": {"start": [126, 185, 256, 276, 347, 4320], "top": ["866i", 187, 242, 892, 961, 1207], "end": [134, 169, 230, 795, 863, 2316], "H₂ in the gas": [4437]}, "zero_point_energy_to_add_eV": {"barrier": {"H": -0.125, "D": -0.089}, "top_over_H₂_in_the_gas": {"H": -0.06, "D": -0.04}, "reverse_barrier": {"H": -0.063, "D": -0.045}, "reaction_energy": {"H": -0.062, "D": -0.044}}}, "rates": {"about": "Estimates as (kT/h) exp(−barrier/kT), with any zero-point term above, and with no entropy or tunnelling. They are for atoms that already lie as at that end, so the supply of a reactant isn't in them. A barrier under 0.15 eV has none, nor has a path with no top between its ends, or an end that is held or that lies over a dip. The isotope ratio is from the harmonic partition functions of the modes above. An error of 0.1 eV is a factor of 18 at 125 °C, and of 6 at 400 °C.", "forward at 125 °C": {"log10_per_second": {"HSE06": 8.9, "HISS": 8.9, "LC-ωPBE": 8.4, "r²SCAN": 9.2, "r²SCAN+rVV10": 9.2, "RPBE": 7.7}, "spread_in_decades": 1.5, "rate_over_that_with_D_for_every_moving_H": 5.0}, "forward at 400 °C": {"log10_per_second": {"HSE06": 10.8, "HISS": 10.8, "LC-ωPBE": 10.5, "r²SCAN": 10.9, "r²SCAN+rVV10": 10.9, "RPBE": 10.0}, "spread_in_decades": 0.9, "rate_over_that_with_D_for_every_moving_H": 3.0}, "reverse at 125 °C": {"log10_per_second": {"HISS": 10.7, "LC-ωPBE": 10.4}, "spread_in_decades": 0.3, "rate_over_that_with_D_for_every_moving_H": 2.3}, "reverse at 400 °C": {"log10_per_second": {"HISS": 11.8, "LC-ωPBE": 11.7}, "spread_in_decades": 0.1, "rate_over_that_with_D_for_every_moving_H": 1.8}}, "electrons_in_HSE06": {"gap of Si, eV": 1.13, "start": {"iao_charges": {"H272": 0.01, "H273": -0.02, "Si147": 1.38}, "hirshfeld_spins": {"Si147": 0.64}, "localised orbitals over the valence edge of Si": [{"eV": -0.81, "spin": "up", "filling": 1.0, "largest_shares": {"Si147": 0.23, "H273": 0.04, "O207": 0.04, "O264": 0.03}}]}, "top": {"iao_charges": {"H272": -0.13, "H273": -0.02, "Si147": 1.52}, "hirshfeld_spins": {"H273": 0.56, "Si147": 0.2, "H272": 0.09}, "localised orbitals over the valence edge of Si": [{"eV": -0.79, "spin": "up", "filling": 1.0, "largest_shares": {"H273": 0.31, "H272": 0.12, "Si147": 0.09}}]}, "end": {"iao_charges": {"H272": -0.14, "H273": 0.01, "Si147": 1.52}, "hirshfeld_spins": {"H273": 0.85}, "localised orbitals over the valence edge of Si": [{"eV": -3.07, "spin": "up", "filling": 1.0, "largest_shares": {"H273": 0.4}}]}}, "ends_in_HSE06": {"start": [{"atom": "H272", "bonds_angstrom": {"H273": 0.747}}, {"atom": "H273", "bonds_angstrom": {"H272": 0.747}}, {"atom": "Si147", "bonds_angstrom": {"O264": 1.621, "O207": 1.624, "O203": 1.626}, "bond_angles_degrees": [102.3, 106.0, 110.4]}], "end": [{"atom": "H272", "bonds_angstrom": {"Si147": 1.457}}, {"atom": "H273", "bonds_angstrom": {}}, {"atom": "Si147", "bonds_angstrom": {"H272": 1.457, "O264": 1.615, "O207": 1.616, "O203": 1.621}, "bond_angles_degrees": [102.5, 106.4, 110.2, 111.1, 111.9, 114.5]}]}, "near_atoms_in_HSE06_angstrom": {"start": {"H273": [0.11, -0.06, 0.1], "H272": [-0.13, -0.1, 0.8], "Si147": [0.73, 0.78, -2.51], "O265": [-2.36, 0.88, -1.86], "O270": [-1.45, 1.19, 2.55], "O220": [2.4, -1.85, -0.89], "O201": [0.28, -2.15, -2.42], "O271": [-1.8, -2.27, 1.53], "O259": [2.25, -1.81, 1.79], "O252": [3.38, 0.16, 0.4], "Si159": [3.14, -1.44, 0.48], "O264": [2.31, 0.47, -2.69], "O207": [0.45, 2.38, -2.65], "O190": [-3.0, 1.96, 0.46], "O189": [-2.25, -1.61, -2.58], "O203": [0.0, 0.18, -3.83], "O196": [-1.58, 3.3, -1.17], "O235": [0.89, 1.45, 3.62], "Si157": [-0.67, 1.22, 3.96], "Si174": [-0.5, 3.63, -2.31], "O237": [3.29, 1.72, 2.49], "O212": [2.72, 3.31, -1.3], "O256": [-1.89, 3.7, 2.16], "Si171": [3.9, 0.42, -3.0], "Si141": [0.36, 0.55, -5.41], "O231": [0.55, 4.81, 2.66]}, "top, those over 0.1 Å from the start": {"H273": [0.0, 0.0, 0.0], "H272": [0.26, 0.28, -1.09]}, "end, those over 0.1 Å from the start": {"H273": [0.76, 2.3, 0.68], "H272": [0.25, 0.29, -1.21]}}, "other_routes_in_r²SCAN": ["Its top lies 0.00 eV over the given one's.", "Its top lies 0.00 eV over the given one's."], "run_times": ["r²SCAN relaxation in our DFT code (271 atoms): 91 s on 16 vCPUs (AMD EPYC).", "r²SCAN single point with a search for lower states in our DFT code (271 atoms): 135 s on 16 vCPUs (AMD EPYC).", "sketches of the reaction's routes from a model of springs: 5 s on 2 vCPUs (AMD EPYC).", "searches for saddles and their ends with a learned potential, and not DFT (272 atoms): 34 s on one shared H100.", "r²SCAN single point in our DFT code, 4 runs (272 atoms): 72 to 245 s each on 16 vCPUs (AMD EPYC, Intel Xeon).", "r²SCAN relaxation of a reaction's end in our DFT code, 2 runs (272 atoms): 185 to 447 s each on 16 vCPUs (AMD EPYC, Intel Xeon).", "search of the reaction's routes with the learned potential PET-MAD (272 atoms): 1,514 s on 16 vCPUs (AMD EPYC).", "r²SCAN relaxation of a reaction's end in our DFT code, 7 runs (270 to 272 atoms): 12 to 39 s each on one H100.", "r²SCAN elastic band in our DFT code, 3 runs (272 atoms): 77 to 229 s each on one H100.", "r²SCAN single point with a search for lower states in our DFT code, 4 runs (270 to 272 atoms): 13 to 14 s each on one H100.", "HSE06 relaxation in our DFT code (271 atoms): 445 s on 16 vCPUs (AMD EPYC).", "HSE06 single point with a search for lower states in our DFT code, 5 runs (270 to 272 atoms): 34 to 40 s each on one H100.", "HSE06 relaxation of a reaction's end in our DFT code, 3 runs (270 to 272 atoms): 21 to 26 s each on one H100.", "HSE06 elastic band in our DFT code (272 atoms): 225 s on one H100.", "HISS single point with a search for lower states in our DFT code, 4 runs (270 to 272 atoms): 51 to 52 s each on one H100.", "HISS single point with a search for lower states in our DFT code (271 atoms): 48 s on one H200.", "RPBE single point with a search for lower states in our DFT code, 4 runs (270 to 272 atoms): 12 s each on one H100.", "RPBE single point with a search for lower states in our DFT code (271 atoms): 74 s on 16 vCPUs (AMD EPYC).", "r²SCAN+rVV10 single point with a search for lower states in our DFT code, 4 runs (270 to 272 atoms): 14 s each on one H100.", "r²SCAN+rVV10 single point with a search for lower states in our DFT code (271 atoms): 106 s on 16 vCPUs (AMD EPYC).", "LC-ωPBE single point with a search for lower states in our DFT code, 4 runs (270 to 272 atoms): 85 to 87 s each on one H100.", "LC-ωPBE single point with a search for lower states in our DFT code (271 atoms): 82 s on one H200.", "r²SCAN displacements of hydrogen in our DFT code, 3 runs (272 atoms): 1,113 to 2,666 s each on 16 vCPUs (AMD EPYC 9755, Intel Xeon Platinum 8175M)."]}